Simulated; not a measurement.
{"formula": "In8SnBi6", "space_group": "R-3", "property": "plasma frequency and Fermi velocity", "method": {"name": "r²SCAN+rVV10", "program": "The DFT code and BoltzTraP2 26.3.1", "known_error": "In our tests on 28 metals, its plasma frequencies missed the measured ones by 13% in the median and were mostly too high, most of all in the magnets Fe and FeSn, at 1.7 and 2.6 times the measured."}, "notes": ["BoltzTraP2 interpolated the bands from 5113 irreducible k-points. The sums over the Fermi surface are at 300 K, without spin–orbit coupling. The plasma frequency is Drude's, unscreened. All electrons are taken to have one mean free path λ, which isn't calculated. Correlations that make electrons heavier are left out."], "structure": {"cell": {"a": 8.039, "c": 25.135}, "sites": [["In", "6c", 0, 0, 0.3338], ["In", "18f", 0.0006, 0.3343, 0.2017], ["Sn", "3a", 0, 0, 0], ["Bi", "18f", -0.0013, 0.3307, 0.0687]], "relaxed_in": "r²SCAN+rVV10", "starting_structure": "a calculated one from the Alexandria database"}, "values": {"plasma_frequency_eV": 4.9, "rms_fermi_velocity_1e5_m_per_s": 7.97, "resistivity_times_mean_free_path_1e-16_ohm_m2": 18.0, "lowest_plasma_frequency_eV": 4.2, "highest_plasma_frequency_eV": 6.07, "resistivity_times_mean_free_path_along_best_axis_1e-16_ohm_m2": 12.6, "resistivity_times_mean_free_path_along_worst_axis_1e-16_ohm_m2": 22.9}, "ground_state": {"method": "r²SCAN+rVV10", "program": "dft", "energy_above_hull_meV_per_atom": 78, "magnetic_order": "none"}, "notes_on_the_results": {"notes": ["The plasma frequency is 4.20 eV in the ab plane and 6.07 along c, with a root mean square of 4.90. On their own k-mesh, these sums have 0.45 states per eV and atom at the Fermi level.", "The resistivity times λ is 22.9 × 10⁻¹⁶ Ω m² in the ab plane and 12.6 along c, with a harmonic mean of 18.0."]}, "run_times": {"this_property": ["r²SCAN+rVV10 single point with band energies, 14 runs (15 atoms, 100 k-points): from 16 s (bands at 35 k-points) to 3.9 min (bands at 1,704 k-points) on 16 vCPUs (Intel Xeon), summing to 23 min.", "BoltzTraP2, band interpolation and Boltzmann transport, 5 runs (15 atoms): from 4 s (7 bands, 35 irreducible k-points) to 22 s (8 bands, 1,948 irreducible k-points) on 4 vCPUs (Intel Xeon), summing to 48 s.", "BoltzTraP2, band interpolation and Boltzmann transport (15 atoms, 8 bands, 5,113 irreducible k-points): 83 s on 32 vCPUs (Intel Xeon).", "Together these used 7.0 vCPU-hours."]}}